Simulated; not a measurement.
{"formula": "CsK3Cd2Pb2", "space_group": "Pm", "property": "Bader charges", "method": {"name": "r²SCAN, with Bader's analysis of the density", "program": "our DFT code", "known_error": "In our tests on over 100 crystals, our DFT code's and VASP's mean charges of an element differed by 0.01 e in the median, and by about 0.3 e at most, in perchlorates, where our DFT code's match a calculation with all the electrons."}, "notes": ["A Bader charge is not an oxidation state: in a salt it's usually smaller, and in an alloy it also counts how the atoms share the space.", "Our own script averages the atoms' charges, and gives any maximum of the density on a bond between two like atoms of a non-metal or metalloid to those atoms.", "The values leave out spin–orbit coupling.", "The remaining notes are on the crystal's structure and ground state.", "Without spin–orbit coupling, the gap in r²SCAN of a compound of Pb, Bi or Po can be far wider than the real one, as it is in PbTe and Bi₂Te₃."], "values": {"mean_charges_e": {"Cs": 0.63, "K": 0.73, "Cd": -0.27, "Pb": -1.14}, "mean_basin_volumes_Å3": {"Cs": 43.8, "K": 27.6, "Cd": 41.3, "Pb": 60.5}}, "structure": {"cell": {"a": 6.97, "b": 6.638, "c": 7.392, "beta": 104.98}, "sites": [["Cs", "1a", 0, 0, 0], ["K", "1a", 0.3483, 0, 0.6634], ["K", "1b", 0.0765, 0.5, 0.358], ["K", "1b", 0.7209, 0.5, 0.6897], ["Cd", "2c", 0.5445, 0.2509, 0.1781], ["Pb", "1a", 0.7863, 0, 0.4598], ["Pb", "1b", 0.2855, 0.5, 0.9077]], "relaxed_in": "r²SCAN", "starting_structure": "a calculated one from the Open Quantum Materials Database"}, "ground_state": {"method": "r²SCAN", "program": "our DFT code", "energy_above_hull_meV_per_atom": 12, "magnetic_order": "none"}, "run_times": {"this_property": ["Our DFT code, r²SCAN single point with Bader charges (8 atoms, 120 k-points): 20 s on 4 vCPUs (AMD EPYC)."]}}